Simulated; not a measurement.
{"formula": "Ce4AsP3", "space_group": "Pmmm", "property": "relaxed structure and formation energy", "method": {"name": "r²SCAN+rVV10", "program": "dft", "known_error": "On compounds with a large volume per atom in our tests, it missed measured formation enthalpies by 0.06 eV per atom and volumes by 1.7% on average. Its competing phases and elements may have used any of our builds. Put on one zero, their energies agreed within 0.13 meV per atom in nine of ten, but about one magnetic run in fifty ended in another state."}, "notes": ["A learned potential took the relaxation's first steps, and DFT finished it. No distortion of lower symmetry was looked for, except any that an order of spins or orbitals brings, so the crystal may be unstable against one.", "The hull is built from a list of measured and predicted phases of these elements, in the same method. Most of those were relaxed by a learned potential and then loosely by DFT, which in a few left the potential's cell as it was.", "The states at the Fermi level are averaged over about 0.1 eV.", "A label such as Ce1 counts that element's sites, in the structure's order.", "The formation energy is relative to fcc Ce, grey As and black P (measured enthalpies usually start from red P or else from white P, which lies higher).", "Our list of phases has no other structure of this formula, so none was compared.", "r²SCAN leaves the 4f electron of trivalent Ce at the Fermi level, which can make an insulator a metal. A partly filled 4f shell has several states in r²SCAN, and a calculation can end in one that is up to 0.1 eV per atom above the lowest.", "r²SCAN+rVV10 can give a metal moments that are too large, or that the real one lacks, and can choose the wrong order.", "The moment on Ce is the spin alone, without the orbital moment, which opposes the spin and is usually larger."], "caution": "Some of these results are doubtful; see the notes after them.", "structure": {"cell": {"a": 4.196, "b": 5.937, "c": 8.395}, "sites": [["Ce", "1a", 0, 0, 0], ["Ce", "1c", 0, 0, 0.5], ["Ce", "2t", 0.5, 0.5, 0.255], ["As", "1e", 0, 0.5, 0], ["P", "1g", 0, 0.5, 0.5], ["P", "2s", 0.5, 0, 0.2505]], "relaxed_in": "r²SCAN+rVV10", "before_relaxation": {"source": "a calculated one from the Open Quantum Materials Database", "space_group": "Pmmm", "cell": {"a": 4.27, "b": 6.036, "c": 8.547}, "sites": [["Ce", "1a", 0, 0, 0], ["Ce", "1c", 0, 0, 0.5], ["Ce", "2t", 0.5, 0.5, 0.2553], ["As", "1e", 0, 0.5, 0], ["P", "1g", 0, 0.5, 0.5], ["P", "2s", 0.5, 0, 0.2508]]}}, "values": {"formation_energy_eV_per_atom": -1.726, "energy_above_hull_meV_per_atom": 4, "cohesive_energy_eV_per_atom": 5.61, "band_gap_eV": 0.0, "states_at_fermi_level_per_eV_per_atom": 1.15, "unenhanced_sommerfeld_coefficient_mJ_per_K2_per_mol_of_atoms": 2.71, "density_g_per_cm3": 5.78, "volume_Å3_per_atom": 26.14, "magnetic_order": "ferromagnetic", "kind_of_order_is_decided_in_this_method": false, "net_moment_μB_per_formula_unit": 3.6, "dimensions_of_bonding": 3, "is_polar": false, "nearest_neighbours_Å": {"Ce–P": 2.94, "Ce–As": 2.97}, "neighbours": {"Ce1": "2 As at 2.97 Å and 4 P at 2.97 Å [CeAs₂P₄ octahedron]", "Ce2": "6 P (4 at 2.96 and 2 at 2.97 Å) [CeP₆ octahedron]", "Ce3": "4 P (2 at 2.94 and 2 at 2.97 Å) and 2 As at 3.00 Å [CeP₄As₂ octahedron]", "As": "6 Ce (2 at 2.97 and 4 at 3.00 Å)", "P1": "6 Ce (4 at 2.94 and 2 at 2.97 Å)", "P2": "6 Ce (2 at 2.96 and 4 at 2.97 Å)"}, "lowest_mixture_of_other_formulas": [{"formula": "CeP", "space_group": "Fm-3m", "share_of_atoms": 0.7, "formation_energy_eV_per_atom": -1.735, "structure_is_from": "the Materials Project"}, {"formula": "Ce6As5P", "space_group": "C2/m", "share_of_atoms": 0.3, "formation_energy_eV_per_atom": -1.718, "structure_is_from": "Alexandria"}], "energy_above_that_mixture_meV_per_atom": 4}, "notes_on_the_results": {"notes": ["Through their 2 As and 4 P, Ce1 and Ce3 each share edges with 12 Ce, and corners with 6 Ce (Ce–P/As–Ce 179 to 180°). Through its 6 P, Ce2 shares edges with 12 Ce, and corners with 6 Ce (Ce–P–Ce 180°).", "The relaxed crystal is itself among the listed phases, one from OQMD.", "The magnetic order is undecided, since the lowest states are too close to rank with confidence."]}, "run_times": {"relaxation_and_ground_state": ["The learned potential PET-MAD, first guess at the structure, which DFT may not use (8 atoms): 12 s on 4 vCPUs (AMD EPYC).", "r²SCAN+rVV10 single point, 10 runs (8 atoms): from 9 s (144 k-points, light settings) to 27 s (144 k-points, spin-polarised, light settings) on 4 vCPUs (Intel Xeon), summing to 3.6 min.", "r²SCAN+rVV10 single point, 25 runs (spin-polarised): from 8 s (8 atoms, 210 k-points, light settings) to 2.4 min (16 atoms, 240 k-points) on 16 vCPUs (Intel Xeon), summing to 11 min.", "r²SCAN+rVV10 relaxation (8 atoms, 210 k-points, spin-polarised, 6 steps): 22 s on 16 vCPUs (Intel Xeon).", "r²SCAN+rVV10 single point with band energies (8 atoms, 480 k-points, bands at 204 k-points, spin-polarised): 28 s on 16 vCPUs (Intel Xeon).", "Together these used 3.5 vCPU-hours."]}}